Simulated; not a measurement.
{"formula": "Fe4Te3Se", "space_group": "P1", "property": "relaxed structure and formation energy", "method": {"name": "r²SCAN+rVV10", "program": "dft", "known_error": "On layered crystals in our tests, it missed measured formation enthalpies by 0.08 eV per atom and volumes by 1.9% on average. Its competing phases and elements may have used any of our builds. Put on one zero, their energies agreed within 0.13 meV per atom in nine of ten, but about one magnetic run in fifty ended in another state."}, "notes": ["A learned potential took the relaxation's first steps, and DFT finished it. No distortion of lower symmetry was looked for, except any that an order of spins or orbitals brings, so the crystal may be unstable against one.", "The values with spin–orbit coupling rest on a further run, with no atom moved and the spins started along c. All the others leave it out.", "The hull is built from a list of measured and predicted phases of these elements, in the same method. Most of those were relaxed by a learned potential and then loosely by DFT, which in a few left the potential's cell as it was.", "In our tests the cohesive energies of 22 transition metals missed by 0.4 eV per atom on average, and a compound carries its elements' errors in proportion.", "A label such as Fe1 counts that element's sites, in the structure's order.", "Its gap is called direct or indirect in the zone of the magnetic cell, which is twice as large as the crystal's primitive cell and folds its bands.", "In square sheets of Fe in tetrahedra, r²SCAN gives moments that are too large, and often a gap. Real crystals with such sheets are mostly metals, with smaller moments or, as in FeSe and LiFeAs, no magnetic order.", "r²SCAN+rVV10 can choose the wrong magnetic order, or give one to a crystal that really has none."], "caution": "Some of these results are doubtful; see the notes after them.", "values": {"formation_energy_eV_per_atom": -0.175, "energy_above_hull_meV_per_atom": 0, "cohesive_energy_eV_per_atom": 3.91, "band_gap_eV": 0.55, "gap_is_direct": false, "least_direct_gap_eV": 0.62, "density_g_per_cm3": 5.94, "volume_Å3_per_atom": 23.96, "magnetic_order": "antiferromagnetic", "kind_of_order_is_decided_in_this_method": true, "net_moment_μB_per_formula_unit": 0.0, "formation_energy_with_spin_orbit_eV_per_atom": -0.17, "band_gap_with_spin_orbit_eV": 0.54, "dimensions_of_bonding": 2, "is_polar": true, "nearest_neighbours_Å": {"Fe–Se": 2.42, "Fe–Fe": 2.56, "Fe–Te": 2.59}, "neighbours": {"Fe1 and Fe2": "1 Se at 2.44 to 2.46 Å, 3 Te at 2.59 to 2.65 Å and 4 Fe at 2.56 to 2.92 Å [FeSeTe₃ tetrahedron, angles 98 to 122°]", "Fe3": "4 Fe at 2.56 to 2.92 Å and 4 Te at 2.59 to 2.65 Å [FeTe₄ tetrahedron, angles 95 to 122°]", "Fe4": "2 Se at 2.42 Å, 2 Te at 2.60 and 2.61 Å and 4 Fe at 2.64 to 2.91 Å [FeSe₂Te₂ tetrahedron, angles 96 to 118°]", "Te1, Te2 and Te3": "4 Fe at 2.59 to 2.65 Å", "Se": "4 Fe (2 at 2.42, 1 at 2.44 and 1 at 2.46 Å)"}, "lowest_mixture_of_other_formulas": [{"formula": "FeTe", "space_group": "Cmme", "share_of_atoms": 0.75, "formation_energy_eV_per_atom": -0.103, "structure_is_from": "the Materials Project"}, {"formula": "FeSe", "space_group": "P4/nmm", "share_of_atoms": 0.25, "formation_energy_eV_per_atom": -0.382, "structure_is_from": "the Materials Project"}], "energy_above_that_mixture_meV_per_atom": -3}, "structure": {"cell": {"a": 3.953, "b": 6.256, "c": 7.76, "alpha": 89.13, "beta": 88.26, "gamma": 87.98}, "sites": [["Fe", "1a", 0, 0, 0], ["Fe", "1a", 0.0315, 0.0142, 0.5096], ["Fe", "1a", 0.4672, 0.9983, 0.7474], ["Fe", "1a", 0.5069, 0.0008, 0.2634], ["Te", "1a", 0.4859, 0.269, 0.0021], ["Te", "1a", 0.5261, 0.29, 0.5003], ["Te", "1a", 0.9719, 0.7225, 0.7546], ["Se", "1a", 0.0191, 0.7777, 0.2602]], "relaxed_in": "r²SCAN+rVV10", "before_relaxation": {"source": "a calculated one from the Materials Project", "space_group": "Pmm2", "cell": {"a": 3.657, "b": 7.288, "c": 6.415}, "sites": [["Fe", "1a", 0, 0, 0], ["Fe", "1b", 0, 0.5, 0.0074], ["Fe", "2h", 0.5, 0.2554, 0.0032], ["Te", "1c", 0.5, 0, 0.2847], ["Te", "2g", 0, 0.2516, 0.7179], ["Se", "1d", 0.5, 0.5, 0.2571]]}}, "notes_on_the_results": {"notes": ["The crystal's relaxation began in space group Pmm2 with 8 atoms in the primitive cell, and didn't keep that symmetry.", "Through their 3 Te and 1 Se, Fe1 and Fe2 each share edges with 4 Fe, and corners with 4 Fe (Fe–Te/Se–Fe 93 to 108°). Through its 4 Te, Fe3 shares edges with 4 Fe, and corners with 4 Fe (Fe–Te–Fe 91 to 100°). Through its 2 Te and 2 Se, Fe4 shares edges with 4 Fe, and corners with 4 Fe (Fe–Te/Se–Fe 91 to 110°).", "The strongest bonds, judged by their lengths, form layers, and the shortest contact between those is Te–Te at 3.88 Å.", "The formation energy is relative to ferromagnetic bcc Fe, trigonal Te and trigonal Se.", "Another structure of this formula, one from the Materials Project in space group Imm2, is level with the crystal, and has nearly the same volume."]}, "run_times": {"relaxation_and_ground_state": ["The learned potential PET-OMat, first guess at the structure, which DFT may not use (8 atoms): 8 s on 4 vCPUs (Intel Xeon).", "r²SCAN+rVV10 single point, 18 runs (8 atoms): from 14 s (200 k-points, light settings) to 45 s (192 k-points, spin-polarised, light settings) on 4 vCPUs (AMD EPYC), summing to 8.4 min.", "r²SCAN+rVV10 single point, 26 runs (spin-polarised): from 10 s to 41 s (both of those: 16 atoms, 96 k-points, light settings) on 16 vCPUs (AMD EPYC), summing to 7.7 min.", "r²SCAN+rVV10 relaxation, 26 runs: from 14 s (8 atoms, 240 k-points, 5 steps) to 3.2 min (16 atoms, 240 k-points, spin-polarised, 5 steps) on 16 vCPUs (AMD EPYC), summing to 24 min.", "r²SCAN+rVV10 single point (16 atoms, 96 k-points, spin-polarised, light settings): 35 s on 16 vCPUs (AMD EPYC).", "r²SCAN+rVV10 single point, 2 runs (8 atoms, 168 k-points, spin-polarised, light settings): 1.8 to 4.3 min each on 4 vCPUs (AMD EPYC).", "r²SCAN+rVV10 single point with band energies, 4 runs (16 atoms, spin-polarised): from 22 s (36 k-points, bands at 14 k-points) to 1.9 min (120 k-points, bands at 186 k-points) on 16 vCPUs (AMD EPYC), summing to 4.2 min.", "r²SCAN+rVV10+SOC single point with band energies (16 atoms, 36 k-points, bands at 14 k-points): 50 s on 16 vCPUs (AMD EPYC).", "Together these used 11 vCPU-hours."]}}